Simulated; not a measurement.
{"formula": "HgCd4S5", "space_group": "R3m", "property": "lattice thermal conductivity", "of": {"temperature_K": 300}, "method": {"name": "the phonons' Boltzmann equation with three-phonon, four-phonon and isotope scattering, and wave-like tunnelling between branches, on forces from r²SCAN+rVV10", "program": "The DFT code, phono3py 4.13 and FourPhonon 1.3, with our own scripts for the force constants", "known_error": "In our test of r²SCAN near 300 K on 44 crystals that are bonded in three dimensions, it lay typically 13% above single crystals' measured values and 50% above polycrystals', and one in ten was off by a factor of 2."}, "notes": ["Hg and Cd are ordered here on sites with like surroundings, over which a real sample may mix them at random. The conductivity is the ordered model's. Scattering by disorder is left out, so the disordered alloy's may be several times lower, above all where it mixes unlike masses.", "The conductivity is a mean over directions, for the perfect lattice as it is at 0 K, whether or not that survives to this temperature.", "The force constants were fitted to the forces in 142 randomly displaced supercells, with Born charges found by perturbation theory with r²SCAN.", "The strongest bonds set the cubic forces' share, which says little of a loosely held atom.", "The carriers' medians are weighted by the heat that each mode carries, and that of the free path needn't be the product of the other two. These medians follow whichever modes still carry the heat, so more scattering can raise them.", "The carriers' speed along a direction is only its part that way, and the figures that name no direction are of the mean.", "Branches are counted from the lowest at each wavevector.", "The phonons' mesh has 867 wavevectors, and a listed mode's share of the heat is that of all its equivalent wavevectors together. The modes nearest Γ also stand for the longer waves that the mesh misses, so their shares, and those of the lowest frequencies, depend on the mesh. The four-phonon rates are sampled at random, so the lifetime and share of a mode that is scattered mostly that way can be far off.", "Tunnelling between branches is in the conductivity, and is left out of the shares of the heat and of the medians.", "The grains' walls are taken to scatter every phonon. The values by axis within one grain have the bulk crystal's tunnelling.", "An element's sites are numbered in the order in which the structure lists them.", "Wavevectors q are in the reciprocal axes of the conventional cell.", "The values leave out spin–orbit coupling.", "The remaining notes are on the crystal's structure and ground state.", "Without spin–orbit coupling, a narrow gap in r²SCAN+rVV10 of a compound of Sb, Te, Hg or Tl can be too wide as well as too narrow."], "structure": {"cell": {"a": 4.144, "c": 50.699}, "sites": [["Hg", "3a", 0, 0, 0], ["Cd", "3a", 0, 0, 0.1997], ["Cd", "3a", 0, 0, 0.3999], ["Cd", "3a", 0, 0, 0.5995], ["Cd", "3a", 0, 0, 0.7999], ["S", "3a", 0, 0, 0.0503], ["S", "3a", 0, 0, 0.2497], ["S", "3a", 0, 0, 0.45], ["S", "3a", 0, 0, 0.6494], ["S", "3a", 0, 0, 0.8499]], "relaxed_in": "r²SCAN+rVV10", "starting_structure": "a calculated one from the Alexandria database"}, "values": {"conductivity_W_per_m_K": 1.9, "conductivity_by_axis_W_per_m_K": {"a": 2.4, "b": 2.4, "c": 0.88}, "isotopically_pure_conductivity_W_per_m_K": 1.9, "conductivity_in_100_nm_grains_W_per_m_K": 1.6, "conductivity_by_axis_within_one_100_nm_grain_W_per_m_K": {"a": 2.0, "b": 2.0, "c": 0.64}, "frequency_below_which_heat_is_carried_in_100_nm_grains_cm-1": {"50%": 55, "90%": 121}, "percent_of_heat_by_the_lowest_three_branches_in_100_nm_grains": 11, "lattice_thermal_diffusivity_mm2_per_s": 1.2, "isochoric_heat_capacity_MJ_per_m3_K": 1.53, "heat_carriers": {"median_free_path_nm": 11, "median_speed_km_per_s": 1.4, "median_lifetime_ps": 8.5, "percent_of_heat_capacity_that_carries_half_the_heat": 4.1}, "heat_carriers_along_the_best_direction": {"median_speed_km_per_s": 1.1, "median_lifetime_ps": 8.3, "percent_of_heat_capacity_that_carries_half_the_heat": 3.3}, "heat_carriers_along_the_worst_direction": {"median_speed_km_per_s": 1.3, "median_lifetime_ps": 15, "percent_of_heat_capacity_that_carries_half_the_heat": 0.2}, "frequency_below_which_heat_is_carried_cm-1": {"50%": 52, "90%": 117}, "percent_of_heat_by_frequency_cm-1": {"0 to 20": 12, "20 to 40": 18, "40 to 60": 33, "60 to 80": 16, "80 to 100": 6, "100 to 120": 6, "120 to 140": 6, "over 140": 3}, "percent_of_heat_by_branch": {"1": 7, "2": 7, "3": 2, "4": 6, "5": 7, "6": 5, "7 to 30": 65}, "modes_that_carry_the_most_heat": [{"branch": 1, "at": "q = (1/17, 0, 0)", "equivalent_wavevectors": 6, "frequency_cm-1": 9, "speed_km_per_s": 1.9, "lifetime_ps": 88, "percent_of_heat": 3.3}, {"branch": 2, "at": "q = (1/17, 0, 0)", "equivalent_wavevectors": 6, "frequency_cm-1": 9, "speed_km_per_s": 1.6, "lifetime_ps": 73, "percent_of_heat": 2.1}, {"branch": 7, "at": "q = (0, 0, 1)", "equivalent_wavevectors": 2, "frequency_cm-1": 28, "speed_km_per_s": 4.0, "lifetime_ps": 22, "percent_of_heat": 1.8}, {"branch": 7, "at": "q = (0, 1/17, 1)", "equivalent_wavevectors": 6, "frequency_cm-1": 34, "speed_km_per_s": 3.6, "lifetime_ps": 9.7, "percent_of_heat": 1.4}, {"branch": 1, "at": "q = (1/17, 0, 1)", "equivalent_wavevectors": 6, "frequency_cm-1": 14, "speed_km_per_s": 1.7, "lifetime_ps": 42, "percent_of_heat": 1.3}, {"branch": 10, "at": "q = (1/17, 1/17, 1)", "equivalent_wavevectors": 12, "frequency_cm-1": 46, "speed_km_per_s": 3.0, "lifetime_ps": 8.2, "percent_of_heat": 1.3}, {"branch": 11, "at": "q = (1/17, 2/17, 1)", "equivalent_wavevectors": 12, "frequency_cm-1": 64, "speed_km_per_s": 3.3, "lifetime_ps": 7.6, "percent_of_heat": 1.2}, {"branch": 11, "at": "q = (2/17, 1/17, 1)", "equivalent_wavevectors": 12, "frequency_cm-1": 61, "speed_km_per_s": 3.2, "lifetime_ps": 7.0, "percent_of_heat": 1.0}], "heat_capacity_weighted_anharmonic_linewidth_percent_of_frequency": 3.5, "that_linewidth_without_four_phonon_scattering_percent": 1.8, "cubic_forces_at_classical_thermal_displacements_percent_of_harmonic": 25, "four_phonon_percent_of_heat_carrying_phonons_scattering": 35, "tunnelling_percent_of_conductivity": 7}, "ground_state": {"method": "r²SCAN+rVV10", "program": "dft", "energy_above_hull_meV_per_atom": 12, "magnetic_order": "none"}, "notes_on_the_results": {"notes": ["The conductivity would be 71% higher without four-phonon scattering, and 2% lower in the relaxation-time approximation. The rise without four-phonon scattering is more than those collisions' share suggests, partly since it rests on modes with little other scattering, which are sampled coarsely.", "Our own correction for the longest sound waves, which phono3py's mesh samples poorly, gives 5% of the conductivity.", "Tunnelling isn't calculated again for the mean values without four-phonon scattering, with one isotope of each element and in grains, but is held at 0.13 W/(m K).", "By the fitted force constants, the lowest optical mode at Γ is 20 cm⁻¹, moving the atoms mostly perpendicular to c, with 62% of its kinetic energy on Hg, 26% on Cd (12% on Cd4) and 12% on S; and the lowest mode of the waves that double the cell, at q = (0, 0, 3/2), is 13 cm⁻¹, moving the atoms mostly perpendicular to c, with 59% of its kinetic energy on Hg, 26% on Cd (16% on Cd3) and 15% on S. Under 40 cm⁻¹ the fit can be off by tens of cm⁻¹, and can hide a weak instability.", "A separate calculation of its harmonic spectrum, by frozen waves, found no imaginary mode at its own wavevectors."]}, "run_times": {"this_property": ["Drawing of randomly displaced supercells: 2 s on 4 vCPUs (AMD EPYC).", "r²SCAN+rVV10 single point, 124 runs: from 7 s (30 atoms, 9 k-points) to 40 s (50 atoms, 24 k-points) on 16 vCPUs, summing to 25 min.", "r²SCAN+rVV10 single point, 22 runs: from 14 s to 29 s (both of those: 30 atoms, 8 k-points) on 4 vCPUs (AMD EPYC), summing to 7.3 min.", "r²SCAN DFPT permittivity and Born charges with their ground state (10 atoms, 121 k-points, 1,323-point k-mesh for the density and further k-points of its own for the field's response): 2.7 min on 16 vCPUs (Intel Xeon).", "phono3py and FourPhonon, phonon Boltzmann transport with three-phonon scattering and randomly sampled four-phonon processes, after a fit of force constants to given forces (10 atoms, 867 three-phonon q-points): 2.9 min on 16 vCPUs (Intel Xeon).", "Together these used 8.5 vCPU-hours."]}}